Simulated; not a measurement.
{"formula": "MnZr3Se6", "space_group": "R-3", "property": "magnetic moments under pressure", "method": {"name": "r²SCAN, from cells of slightly less and more volume with the shape and atoms relaxed, at 0 K", "program": "dft", "known_error": "In our tests of r²SCAN on three strongly magnetic metals, the net moment's fall with pressure was within 12% of the measured one in two of them, but three times too small in YFe₂, and in 29 crystals whose d ln m/d ln V was 1 or more, another meta-GGA found no magnetic order in half, and typically differed by a factor of two in the rest."}, "notes": ["The remaining notes are on the crystal's structure and ground state.", "Without a U, r²SCAN can turn an insulating sulfide or selenide with moments into a metal, as r²SCAN did GaV₄S₈ in our tests, though most such metals had no gap in HSE06 either.", "r²SCAN can give a metal moments that are too large, or that the real one lacks, and can choose the wrong order."], "values": {"log_moment_slope_with_log_volume": 0.43, "hydrostatic_bulk_modulus_GPa": 51.2}, "structure": {"cell": {"a": 6.52, "c": 19.052}, "sites": [["Mn", "3a", 0, 0, 0], ["Zr", "3b", 0, 0, 0.5], ["Zr", "6c", 0, 0, 0.1674], ["Se", "18f", 0.0001, 0.3319, 0.5855]], "relaxed_in": "r²SCAN", "starting_structure": "a guess, made by putting other elements into another crystal's structure, and relaxing or resizing it with learned potentials"}, "ground_state": {"method": "r²SCAN", "program": "dft", "energy_above_hull_meV_per_atom": 0, "magnetic_order": "antiferromagnetic"}, "notes_on_the_results": {"notes": ["With 2% less and more volume (steps of 0.02 in ln V), and the shape and atoms relaxed, in the same magnetic order, the pressure changes by +1.07 and −0.97 GPa, which is a bulk modulus of 51.2 GPa. Each 1% of volume changes a by 0.26% and c by 0.49%.", "The integral of the spin density's size, which is 0.51 μB per atom, changes by −0.90% when squeezed and by +0.83% when stretched, so d ln m/d ln V is 0.43."]}, "run_times": {"this_property": ["r²SCAN relaxation in a fixed cell, 9 runs (20 atoms, 224 k-points, spin-polarised): from 66 s (2 steps) to 6.9 min (4 steps) on 16 vCPUs, summing to 31 min."]}}